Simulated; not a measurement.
{"formula": "BaMg2Ni", "space_group": "Cmcm", "property": "electric field gradients and quadrupole couplings", "method": {"name": "r²SCAN", "program": "our DFT code", "known_error": "In our tests on 74 crystals, 83 quadrupole couplings of various elements lay typically 10% from the measured ones, and within 25% four times in five, though small ones can be far off."}, "notes": ["The gradients are for atoms at rest. Vzz is the tensor's principal value of largest size. A coupling is the size of eQVzz/h, for the isotope's tabulated quadrupole moment Q (Stone, IAEA, INDC(NDS)-0833, 2021).", "The gradient at Ni is less sure than the known error says. In our repeats of gradients over 0.3 × 10²¹ V/m² that passed our other checks, our DFT code's and VASP's sizes differed by over a quarter at 17 of 48 sites of Ni and 12 of 44 of Ir, against 4% of all others."], "caution": "Some of these results are doubtful; see the notes after them.", "values": {"sites": {"Ba": {"Vzz_1e21_V_per_m2": 6.1, "asymmetry": 0.68, "isotope": "137Ba", "quadrupole_coupling_size_MHz": 34.8, "highest_NQR_line_MHz": 18.7}, "Mg": {"Vzz_1e21_V_per_m2": 1.47, "asymmetry": 0.44, "Vzz_axis": "at 73° to its shortest bond (to Ni)", "isotope": "25Mg", "quadrupole_coupling_size_MHz": 7.09, "highest_NQR_line_MHz": 2.05}, "Ni": {"Vzz_1e21_V_per_m2": 2.46, "asymmetry": 0.5, "isotope": "61Ni", "quadrupole_coupling_size_MHz": 9.63, "highest_NQR_line_MHz": 5.02}}}, "structure": {"cell": {"a": 4.39, "b": 11.658, "c": 8.157}, "sites": [["Ba", "4c", 0, 0.0456, 0.25], ["Mg", "8f", 0, 0.3214, 0.0642], ["Ni", "4c", 0, 0.7746, 0.25]], "relaxed_in": "r²SCAN", "starting_structure": "a calculated one from the Alexandria database"}, "ground_state": {"method": "r²SCAN", "program": "our DFT code", "energy_above_hull_meV_per_atom": 83, "magnetic_order": "none"}, "notes_on_the_results": {"notes": ["At Ba and Ni, a coarser mesh of k-points may change the gradient by up to a quarter, or by 0.04 × 10²¹ V/m² where it is small."]}, "run_times": {"this_property": ["Our DFT code, r²SCAN single point with electric field gradients, 2 runs (8 atoms): 15 s (864 k-points) and 26 s (1,920 k-points) on 16 vCPUs (AMD EPYC)."]}}